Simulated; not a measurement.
{"title": "The residual resistivity of TaSi2 (C40) with O between the sites, 5.8 for each 100 of all its sites", "composition, at.%": {"Ta": 31.5, "Si": 63.0, "O": 5.5}, "the perfect crystal": "TaSi2 (C40), P6_222 (180)", "series": ["The residual resistivity of TaSi2 (C40) with O between the sites", "The residual resistivity of TaSi2 (C40) with defects, about 6 for each 100 of all the crystal's sites", "The residual resistivity of conductors with O between the sites, about 6 for each 100 of all the crystal's sites"], "method": "The Kubo–Greenwood formula, summed by our own script on the levels and velocities of plane-wave PAW DFT in VASP 6.6.1, in r²SCAN, PBEsol and LDA, all on structures that PBEsol relaxed at 520 eV on 2×2×2 k-points. Each method has one self-consistent run on each cell, on 8 other inequivalent k-points, at 400 eV, with a Gaussian smearing of 0.1 eV and the PBE PAW datasets O, Si and Ta. The runs have no spin, and no moments were tried. A periodic cell conducts perfectly by itself, so each one's conductivity, as a mean over directions, was summed with an added scattering rate η of 0.1 to 0.5 eV (a Lorentzian's half width), and fitted to 1/(ρ + aη) + cη. The result is the cells' mean ρ, and the extrapolation is our own. The atoms are at rest, so it leaves out phonons, as well as grain boundaries, surfaces, spin–orbit coupling and localisation beyond the cell.", "structures found by": "Three supercells of different shapes each had 63 Ta and 126 Si sites. In each, 11 O atoms were put at random, but at least 2.45 Å apart, on images of one place. That place is the lowest that the learned potential PET-MAD found for a lone one, by relaxing it from 8 holes and points between neighbours. Each cell was shaken and relaxed on PET-MAD, and PBEsol then relaxed its atoms and its cell. The disorder is frozen in, and wasn't annealed. We didn't calculate whether the crystal would hold so much, or would hold it in this form, so a real film may instead have other defects, clusters or a second phase.", "our tests": "We compared about 680 of our results with about 3 defects for each 100 sites, in PBEsol, with the dilute limit by another method and program, which they needn't match exactly. In hosts with ample carriers, about 530 defects with no spin gave a median of 0.99 times that limit, with four fifths between 0.78 and 1.22 times, and all between 0.3 and 2.5. Another 70 weak scatterers, whose limit is under 5 µΩ·cm, gave 0.8 to 2.3 times, and 34 that were run with spin 0.2 to 1.9. In semimetals and other hosts with few carriers, 46 gave 0.1 to 3.3 times. That leaves out the cases that we call unresolved and ten whose guests lay in another place, and no larger amount was compared. The functionals share these errors, so their spread is no bound on them.", "lab check": "This method narrowly passed its lab check on crystals. r²SCAN (or PBEsol, for three with moments) was off by a factor of 1.32 on average, where our limit for passing is 1.35, against the measured residual resistivities of 21 crystals with 2 to 26% of vacancies or solutes. It gave 0.6 to 1.3 times the measured value, but 3.5 times for one nitride whose perfect crystal is unstable. It put in the right order all ten pairs that differ only in amount, and whose measured values differ by over 20%. None had interstitials or exchanged atoms, and none was of NiAl, TiN, Ru, Mo, Rh or Ir.", "results": {"r²SCAN": {"the residual resistivity, in µΩ·cm": 203, "the same from each cell alone, µΩ·cm": [207, 187, 215], "the same from η of 0.2 to 0.6 eV, µΩ·cm": 209, "the same for the perfect crystal, which should give zero, µΩ·cm": 5.6, "states at the Fermi level, per eV and atom": 0.3, "the perfect crystal's states there": 0.34}, "PBEsol": {"the residual resistivity, in µΩ·cm": 196, "the same from each cell alone, µΩ·cm": [199, 181, 206], "the same from η of 0.2 to 0.6 eV, µΩ·cm": 202, "the same for the perfect crystal, which should give zero, µΩ·cm": 6.5, "states at the Fermi level, per eV and atom": 0.33, "the perfect crystal's states there": 0.38}, "LDA": {"the residual resistivity, in µΩ·cm": 196, "the same from each cell alone, µΩ·cm": [199, 182, 207], "the same from η of 0.2 to 0.6 eV, µΩ·cm": 202, "the same for the perfect crystal, which should give zero, µΩ·cm": 6.4, "states at the Fermi level, per eV and atom": 0.33, "the perfect crystal's states there": 0.37}}, "the methods' range, as % of their mean": 4, "the resistivity over the number of defects for each 100 of all the sites, µΩ·cm": {"r²SCAN": 35, "PBEsol": 34, "LDA": 34}, "each element's rough share of the states at the Fermi level within the atoms' spheres, in r²SCAN, %": {"Ta": 82, "Si": 16, "O": 2}, "the relaxed cells, in PBEsol": {"density, g/cm³": 8.92, "the perfect crystal's density, g/cm³": 9.16, "swelling over the perfect crystal with as many sites, % by volume (unsure by 0.5 points or more)": 3.9, "a guest's mean number of host atoms within 1.25 times its distance from the second nearest": {"Si": 2.1, "Ta": 0.8}, "the largest principal strain of any cell against the perfect crystal, at equal volumes, % (unsure by up to 2 points)": 0.4, "rms move of the atoms from their sites, Å": 0.15, "shortest and typical distance from an atom of the first element to the nearest of the second, Å": {"O–O": [2.32, 3.69], "O–Ta": [2.03, 2.07], "O–Si": [1.66, 1.69], "Ta–Ta": [2.96, 3.22], "Ta–Si": [2.47, 2.59], "Si–Si": [2.37, 2.54]}}, "the first cell": {"vectors, Å": [[-12.051, 4.165, -0.005], [2.406, 4.17, -13.309], [-7.241, -12.519, -6.661]], "atoms, Å": [["O", -10.55, -0.98, -10.78], ["O", -5.14, -7.06, -8.59], ["O", -6.83, -3.09, -17.9], ["O", -15.27, -7.6, -9.16], ["O", -7.88, 3.12, -11.08], ["O", -10.77, 4.18, -6.71], ["O", -11.21, -3.24, -4.14], ["O", -11.74, -5.45, -15.15], ["O", -15.65, -8.74, -7.13], ["O", -7.83, -5.2, -17.76], ["O", -6.04, 0.38, -12.94], ["Si", -9.72, -1.44, -16.65], ["Si", -13.32, -0.66, -14.42], ["Si", -13.17, -4.78, -5.53], ["Si", -12.05, -2.89, -16.58], ["Si", -8.27, -3.6, -14.41], ["Si", -13.4, -7.67, -5.56], ["Si", -7.19, -5.55, -9.97], ["Si", -10.88, -4.86, -7.84], ["Si", -8.36, -4.9, -12.16], ["Si", -9.61, -7.04, -10.03], ["Si", -6.3, -7.79, -7.64], ["Si", -8.51, -7.71, -12.22], ["Si", -4.82, -1.32, -16.65], ["Si", -8.52, -0.63, -14.41], ["Si", -8.38, -4.8, -5.56], ["Si", -7.48, -2.57, -16.43], ["Si", -3.55, -3.5, -14.4], ["Si", -8.13, -7.79, -5.74], ["Si", -9.34, -1.6, -9.79], ["Si", -13.31, -0.61, -7.78], ["Si", -10.86, -0.56, -12.4], ["Si", -12.09, -2.82, -9.94], ["Si", -8.35, -3.53, -7.76], ["Si", -10.93, -3.48, -12.14], ["Si", -9.62, -1.32, -3.32], ["Si", -10.95, 3.55, -14.44], ["Si", -10.79, -0.65, -5.53], ["Si", -12.39, -2.51, -3.19], ["Si", -5.85, 0.74, -14.59], ["Si", -10.79, -3.61, -5.74], ["Si", -14.49, -1.32, -9.98], ["Si", -6.07, -4.8, -7.74], ["Si", -3.56, -4.83, -12.2], ["Si", -4.68, -7.02, -10.21], ["Si", -13.17, -3.5, -7.77], ["Si", -15.66, -3.55, -12.29], ["Si", -14.57, -1.26, -3.38], ["Si", -3.68, -0.66, -14.4], ["Si", -3.58, -4.76, -5.53], ["Si", -2.43, -2.82, -16.61], ["Si", -10.81, 0.68, -14.48], ["Si", -15.77, -3.45, -5.55], ["Si", -4.77, -1.34, -9.92], ["Si", -8.48, -0.63, -7.7], ["Si", -6.05, -1.04, -12.01], ["Si", -7.16, -2.92, -9.99], ["Si", -3.58, -3.48, -7.76], ["Si", -6.06, -3.61, -12.2], ["Si", -4.83, -1.33, -3.33], ["Si", -6.14, 3.44, -14.39], ["Si", -5.99, -0.67, -5.53], ["Si", -7.19, -2.8, -3.4], ["Si", -1.19, 0.68, -14.42], ["Si", -6.08, -3.5, -5.55], ["Si", -6.99, 2.65, -9.67], ["Si", -10.88, 3.17, -8.07], ["Si", -8.72, 3.65, -12.48], ["Si", -9.68, 1.4, -9.97], ["Si", -5.94, 0.64, -7.73], ["Si", -8.55, 0.65, -12.17], ["Si", -7.21, 2.7, -3.34], ["Si", -10.99, 3.48, -1.16], ["Si", -8.36, 3.52, -5.5], ["Si", -9.67, 1.32, -3.4], ["Si", -5.97, 0.61, -1.11], ["Si", -8.49, 0.66, -5.52], ["Si", -12.15, 2.84, -10.1], ["Si", -3.66, -0.67, -7.74], ["Si", -1.21, -0.65, -12.24], ["Si", -2.44, -2.84, -9.99], ["Si", -10.77, 0.6, -7.77], ["Si", -13.31, 0.65, -12.21], ["Si", -12.13, 2.86, -3.37], ["Si", -3.68, -0.68, -1.1], ["Si", -1.24, -0.67, -5.56], ["Si", -2.44, -2.81, -3.33], ["Si", -8.38, 4.89, -14.53], ["Si", -13.32, 0.7, -5.58], ["Si", -2.42, 2.84, -9.97], ["Si", -6.03, 3.54, -7.67], ["Si", -3.58, 3.49, -12.19], ["Si", -4.79, 1.26, -10.01], ["Si", -1.23, 0.69, -7.76], ["Si", -3.56, 0.7, -12.21], ["Si", -9.69, -9.69, -10.02], ["Si", -13.18, -9.08, -7.79], ["Si", -10.81, -9.04, -12.21], ["Si", -4.84, 1.3, -3.33], ["Si", -1.21, 0.63, -1.07], ["Si", -3.68, 0.66, -5.54], ["Si", -12.09, -5.48, -16.79], ["Si", -15.74, -4.88, -14.45], ["Si", -13.26, -4.87, -18.77], ["Si", -7.18, 5.58, -9.97], ["Si", -10.8, -7.74, -14.38], ["Si", -6.06, 4.93, -12.21], ["Si", -11.99, -5.45, -9.98], ["Si", -15.51, -4.76, -7.7], ["Si", -13.15, -4.8, -12.25], ["Si", -14.17, -6.75, -10.14], ["Si", -10.73, -7.66, -7.83], ["Si", -13.33, -7.75, -12.17], ["Si", -9.64, 6.98, -9.99], ["Si", -8.51, -9.04, -14.42], ["Si", 1.24, 3.48, -12.19], ["Si", 0.0, 1.28, -9.96], ["Si", -8.36, 4.78, -7.79], ["Si", -10.97, 4.86, -12.2], ["Si", -16.92, -5.47, -9.98], ["Si", -8.61, -9.07, -7.81], ["Si", -5.97, -9.0, -12.22], ["Si", -7.36, -11.22, -9.9], ["Si", -15.93, -7.19, -7.68], ["Si", -10.92, 5.13, -5.31], ["Si", -14.48, -1.31, -16.58], ["Si", -6.03, -4.84, -14.38], ["Si", -5.89, -9.04, -5.48], ["Si", -4.79, -7.06, -16.65], ["Si", -13.32, -3.41, -14.42], ["Si", -15.78, -3.55, -18.88], ["Si", -6.98, -5.79, -16.4], ["Si", -10.53, -4.71, -14.23], ["Si", -11.19, -8.94, -5.81], ["Si", -9.67, -7.05, -16.62], ["Si", -5.96, -7.74, -14.41], ["Si", -1.27, 4.8, -12.19], ["Ta", -15.59, -6.13, -5.41], ["Ta", -10.84, -2.1, -14.41], ["Ta", -9.6, -4.12, -16.68], ["Ta", -10.84, -6.29, -12.16], ["Ta", -8.44, -6.26, -7.8], ["Ta", -7.32, -8.44, -10.05], ["Ta", -10.91, -6.26, -5.62], ["Ta", -5.99, -2.2, -14.44], ["Ta", -4.78, -4.2, -16.59], ["Ta", -13.29, -2.08, -12.2], ["Ta", -10.86, -2.1, -7.72], ["Ta", -9.61, -4.18, -10.0], ["Ta", -13.37, -2.02, -5.62], ["Ta", -8.5, 2.11, -14.42], ["Ta", -7.16, 0.03, -16.57], ["Ta", -6.03, -6.3, -12.21], ["Ta", -15.56, -2.0, -7.68], ["Ta", -14.44, -4.17, -10.01], ["Ta", -6.01, -6.24, -5.51], ["Ta", -1.21, -2.08, -14.42], ["Ta", -12.09, 0.01, -16.66], ["Ta", -8.37, -2.17, -12.26], ["Ta", -6.03, -2.08, -7.76], ["Ta", -4.8, -4.15, -9.98], ["Ta", -8.41, -2.07, -5.57], ["Ta", -3.61, 2.08, -14.42], ["Ta", -4.85, -4.14, -3.32], ["Ta", -10.92, 2.08, -12.25], ["Ta", -8.42, 2.05, -7.71], ["Ta", -7.25, -0.04, -9.9], ["Ta", -10.84, 2.13, -5.55], ["Ta", -8.43, 1.91, -1.25], ["Ta", -7.25, 0.0, -3.31], ["Ta", -3.63, -2.08, -12.2], ["Ta", -1.21, -2.07, -7.8], ["Ta", -12.13, 0.07, -9.94], ["Ta", -3.64, -2.07, -5.54], ["Ta", -1.25, -2.08, -1.12], ["Ta", -12.09, 0.06, -3.37], ["Ta", -6.13, 2.22, -12.05], ["Ta", -3.62, 2.06, -7.76], ["Ta", -2.41, -0.01, -9.98], ["Ta", -6.02, 2.06, -5.53], ["Ta", -10.87, -10.47, -7.8], ["Ta", -2.45, -0.01, -3.32], ["Ta", -8.47, 6.25, -12.21], ["Ta", -13.37, -6.34, -14.3], ["Ta", -4.83, 4.12, -9.98], ["Ta", -15.64, -6.22, -12.24], ["Ta", -13.13, -6.22, -7.7], ["Ta", -12.04, -8.33, -9.99], ["Ta", -1.22, 2.08, -12.19], ["Ta", -10.81, 6.2, -7.79], ["Ta", -9.63, 4.15, -10.03], ["Ta", -1.22, 2.08, -5.54], ["Ta", -6.15, -10.4, -7.74], ["Ta", -9.77, 4.09, -3.38], ["Ta", -6.05, -6.29, -18.86], ["Ta", -3.64, -6.25, -14.42], ["Ta", -14.49, -4.17, -16.64], ["Ta", -10.9, -6.31, -18.88], ["Ta", -8.43, -6.3, -14.38], ["Ta", -7.23, -8.42, -16.62]]}, "run_times": ["relaxations with the learned potential PET-MAD, and not DFT, 5 runs (55 to 200 atoms): 24 to 55 s each on 4 vCPUs (AMD EPYC).", "PBEsol relaxation, in VASP, 7 runs (189 to 200 atoms): 528 to 5,106 s each on 32 vCPUs (AMD EPYC, Intel Xeon).", "r²SCAN single point with optical matrix elements, in VASP, 6 runs (189 to 200 atoms): 995 to 2,340 s each on 32 vCPUs (AMD EPYC, Intel Xeon).", "PBEsol single point with optical matrix elements, in VASP, 6 runs (189 to 200 atoms): 583 to 1,032 s each on 32 vCPUs (AMD EPYC).", "LDA single point with optical matrix elements, in VASP, 6 runs (189 to 200 atoms): 658 to 1,530 s each on 32 vCPUs (AMD EPYC, Intel Xeon)."]}